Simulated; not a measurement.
{"property": "core-level binding energies and their shifts (XPS)", "surface": "amorphous Al₂O₃ with 7.2 OH per nm²", "species": "CH2 (methylene), adsorbed whole. Its C is bonded to 1 Al and 1 O of the surface. Within the slab 1 Al–O bond opened and 1 Al–O bond formed.", "structure_from": "r²SCAN+rVV10 in our DFT code relaxed it, after a search with a learned potential. It's the lowest structure found in which the adsorbate stays whole, but the search also met a lower product of a reaction. In that functional it lies at -2.38 eV from the clean slab and the free adsorbate.", "series": ["Core levels after adsorption of CHx on amorphous Al₂O₃ with 7.2 OH per nm², changing the number of H", "Core levels after adsorption of CH2 on hydroxylated amorphous oxides, changing the oxide"], "slab": "The slab was cut from a glass that the learned potential PET-MAD-S 1.6 quenched from the melt, and that r²SCAN+rVV10 relaxed to zero stress. Its lower part is held, and carries three split water molecules. That potential placed the water, and annealed the slab, and r²SCAN+rVV10 then chose among several forms. Here its cell has 36 Al, 61 O, 16 H and C in all, on 1.11 nm², which makes 0.90 of the added species per nm². This is one patch of 1.1 nm² of one glass, whose sites differ from each other and from other patches'. The clean face is metastable, as a rearranged form of a slab of 111 atoms lies about 1.0 eV lower in r²SCAN+rVV10.", "definition": "A binding energy is the energy that takes one electron out of that atom's core shell, with the other electrons relaxed and the nuclei held, as in the main line of an X-ray photoelectron spectrum (XPS). It counts from the clean face's vacuum level, with the substrate's own lines held where they are on the clean face, as spectra are aligned in practice. A measured spectrum counts from the sample's Fermi level, and so lies several eV lower, so it's the distances between the lines here, the substrate's included, that compare with one. A shift is this line less the other, so that a positive one is a higher binding energy. Its initial-state part is the change in the depth of the shell's Kohn–Sham level without a hole, and its final-state part is the rest, which is negative where the hole is better screened. Satellites, multiplets and vibrations are left out.", "method": "Plane-wave PAW DFT in VASP 6.6.1, in r²SCAN, HSE06 and PBEsol, all on that one structure, with a cutoff of 450 eV, real-space projectors, Gaussian smearing of 0.05 eV, the Γ point, and the Coulomb kernel cut off across the vacuum. The PAW files are Al_GW, O, H and C. Each energy is the difference of two self-consistent total energies, with and without the hole (ΔSCF). The hole is spherical and has no spin, and the rest of the core is frozen. The runs have no spin. The electron leaves the slab. Our own classical correction turns the thin slab, with a hole in every cell, into a thick solid with one hole. It treats the hole as a charge in a layered dielectric (after Komsa and Pasquarello, Phys. Rev. Lett. 110, 095505, 2013), whose permittivity is the slab's own answer to a field in r²SCAN. With a hole the bands' fillings are held, with few or no empty bands, so VASP's warnings of too few bands and of their order are expected. The energy is minimised until a step gains under 3 meV, or for at most 16 steps (twice, if those still gain over 30), in PBEsol from the ground state's orbitals, and then in each other functional from the last one's. That aims at the state which grows out of the ground state, though where the hole pulls an empty level down, electrons can drift into it. Charges are Bader's, from critic2, and count the hole's own. They're only a rough guide to a shift, since a hole makes its atom's basin swell, and the border between two atoms of one element moves easily. So a species' gain of Bader electrons overstates what the hole draws from the slab, most of all where its atom is bonded to the surface. A bond here is a distance within about 0.4 Å of the sum of two covalent radii.", "scale": "The calculation gives only differences, so each functional is made to match one measured line of each element, which no shift depends on: C 1s at 290.84 eV in CH4 gas (as given by Wang and Chong, 2025); Al 2p3/2 at 72.7 eV from the Fermi level in aluminium (as given by Preobrajenski et al., 2021), with HSE06 made to match r²SCAN on AlCl3 gas instead; O 1s at 539.9 eV in H2O gas (as given by Ozaki et al., 2016). ", "known_errors": "Our lab check was on OH, water and small molecules on oxides, half of them on TiO₂. r²SCAN missed 14 measured shifts between two lines of one element in one sample by 0.30 eV on average, or 11% of their mean size (HSE06 by 0.31 eV and PBEsol by 0.29 eV), and by 1.1 at most, and had the right sign in 14 of the 14 of 0.2 eV or more. It missed 4 distances between lines of unlike elements by 0.34 eV on average, or 0.16% (HSE06 by 0.26 eV and PBEsol by 0.53 eV), and by 0.5 at most. That met our own marks. The scale of Al is set in a metallic crystal, and carries over to other materials less well. On such scales r²SCAN's binding energies of gases were off from measurements by -0.1 to +0.1 eV for Sn, -1.2 to -0.3 eV for Ti, -1.1 to -0.3 eV for Cr, +0.3 to +0.4 eV for Fe and +0.2 to +0.9 eV for Co (at most 0.3%), and no other element was tested. A distance between such a line and another element's has that error too, and shifts between like compounds should be surer. On the molecules by which we chose the PAW files, r²SCAN's shifts differed on average from those of all-electron PySCF, whose whole core relaxes, by 0.05 eV for C (1%; 10 molecules; 0.03 eV in the final-state part alone), 0.15 eV for Al (6%; 6 molecules; 0.09 eV in the final-state part alone) and 0.03 eV for O (2%; 8 molecules; 0.05 eV in the final-state part alone). In tests on a few insulators and semiconductors, a line moved by 0.03 eV on average and 0.16 at most with the holes twice as far apart, at the same coverage (21 holes, in PBEsol); by 0.03 eV on average and 0.10 at most with a thicker slab (9 holes, in PBEsol); by 0.01 eV on average and 0.08 at most with a finer k-mesh (15 holes, in PBEsol); by 0.03 eV on average and 0.13 at most with a cutoff of 600 eV and exact projectors (9 holes, in r²SCAN). Between our thin slabs of one compound, the distance of the substrate's own lines from each other varies by up to about 0.4 eV (0.7 in SrTiO₃). No shift of a surface species from a free molecule was checked against measurements, and such a one also has the error of the face's vacuum level. The lines are for this coverage, and include the field of the species in the other cells. In three PBEsol tests outside metals, a quarter of the coverage moved a line by 0.14 to 0.37 eV, or 14 to 27% of the species' change to the vacuum level. A line also depends on its structure: bonds 0.02 Å shorter moved one molecule's Hf 4f by 0.22 eV.", "substrate": {"about": "Its own lines are of a hole on one atom near the clean slab's middle, which is only 5 Å under its outermost atoms, moved by their initial-state shifts to the mean of that element's atoms there.", "binding_energy_eV": {"Al 2p3/2": {"r²SCAN": 79.2, "HSE06": 79.16, "PBEsol": 78.93}, "O 1s": {"r²SCAN": 536.03, "HSE06": 535.99, "PBEsol": 536.04}}, "standard_deviation_of_those_atoms'_levels_in_r²SCAN_eV": {"Al": 0.38, "O": 0.44}, "electronic_permittivity_in_the_slab's_middle_in_r²SCAN": 2.8, "change_of_the_vacuum_level_from_the_clean_face's_in_r²SCAN_eV": -0.62}, "lines": [{"line": "C 1s", "atom": "C1", "which_is": "C in CH2, bonded to 2 H, and to O and Al of the surface", "atoms_like_it_with_itself": 1, "bond_lengths_ang": {"H": [1.09, 1.09], "surface O": [1.5], "surface Al": [2.01]}, "height_over_the_clean_face's_outermost_heavy_atom_ang": -0.4, "binding_energy_eV": {"r²SCAN": 290.37, "HSE06": 290.46, "PBEsol": 290.38}, "shifts": [{"from": "free CH4's C bonded to 4 H", "eV": {"r²SCAN": -0.47, "HSE06": -0.38, "PBEsol": -0.46}, "initial-state_part_in_r²SCAN_eV": 1.29, "final-state_part_in_r²SCAN_eV": -1.76}], "in_r²SCAN": {"bader_charge_without_and_with_the_hole_e": [-0.17, -0.77], "species'_gain_of_bader_electrons_with_the_hole": 0.62, "correction_for_the_hole's_images_already_included_eV": 2.87}}, {"line": "Al 2p3/2", "atom": "Al2", "which_is": "surface Al bonded to 4 O, and to C of the species", "atoms_like_it_with_itself": 1, "bond_lengths_ang": {"O": [1.78, 1.84, 1.92, 2.15], "species C": [2.01]}, "height_over_the_clean_face's_outermost_heavy_atom_ang": -1.5, "binding_energy_eV": {"r²SCAN": 79.39, "HSE06": 79.36, "PBEsol": 79.14}, "shifts": [{"from": "the substrate's own line", "eV": {"r²SCAN": 0.19, "HSE06": 0.21, "PBEsol": 0.21}, "initial-state_part_in_r²SCAN_eV": 0.04, "final-state_part_in_r²SCAN_eV": 0.15}], "in_r²SCAN": {"bader_charge_without_and_with_the_hole_e": [2.44, 2.74], "correction_for_the_hole's_images_already_included_eV": 2.73}}, {"line": "O 1s", "atom": "O3", "which_is": "surface O bonded to H and Al, and to C of the species", "atoms_like_it_with_itself": 1, "bond_lengths_ang": {"H": [0.96], "Al": [2.19], "species C": [1.5]}, "height_over_the_clean_face's_outermost_heavy_atom_ang": -1.4, "binding_energy_eV": {"r²SCAN": 538.23, "HSE06": 538.22, "PBEsol": 538.24}, "shifts": [{"from": "the substrate's own line", "eV": {"r²SCAN": 2.2, "HSE06": 2.23, "PBEsol": 2.2}, "initial-state_part_in_r²SCAN_eV": 1.53, "final-state_part_in_r²SCAN_eV": 0.67}], "in_r²SCAN": {"bader_charge_without_and_with_the_hole_e": [-1.24, -0.76], "correction_for_the_hole's_images_already_included_eV": 2.78}}, {"line": "Al 2p3/2", "atom": "Al4", "which_is": "surface Al bonded to 6 O", "atoms_like_it_with_itself": 1, "bond_lengths_ang": {"O": [1.77, 1.82, 1.87, 1.91, 1.97, 2.19]}, "height_over_the_clean_face's_outermost_heavy_atom_ang": -3.5, "binding_energy_eV": {"r²SCAN": 79.18, "HSE06": 79.14, "PBEsol": 78.91}, "shifts": [{"from": "the substrate's own line", "eV": {"r²SCAN": -0.02, "HSE06": -0.02, "PBEsol": -0.02}, "initial-state_part_in_r²SCAN_eV": -0.11, "final-state_part_in_r²SCAN_eV": 0.09}], "in_r²SCAN": {"bader_charge_without_and_with_the_hole_e": [2.52, 2.99], "correction_for_the_hole's_images_already_included_eV": 2.56}}], "agreement_of_the_functionals": {"shifts_whose_sign_they_agree_on": 3, "shifts_whose_sign_they_disagree_on": 0, "other_shifts_within_0.1_eV_of_zero_in_one_or_more": 1, "their_mean_span": "0.04 eV, or 5% of the shifts' mean size"}, "clean_face's_top_atoms'_binding_energies_in_r²SCAN_eV": ["O bonded to H and 2 Al, 1.3 Å deep: 537.32", "O bonded to H and 2 Al, 2.4 Å deep: 537.54", "Al bonded to 5 O, 1.4 Å deep: 79.40", "Al bonded to 5 O, 3.2 Å deep: 79.84", "O bonded to H and Al, 0.0 Å deep: 536.31", "O bonded to H and Al, 0.5 Å deep: 537.19", "O bonded to H and 3 Al, 2.9 Å deep: 537.35", "Al bonded to 6 O, 2.8 Å deep: 79.67", "O bonded to 3 Al, 2.8 Å deep: 535.97", "O bonded to 3 Al, 2.8 Å deep: 536.76", "Al bonded to 4 O, 3.0 Å deep: 79.31", "O bonded to 2 Al, 2.5 Å deep: 535.84"], "structure": {"about": "In Å, with z along the outward normal. The atoms with lines are numbered, and the rest of the species and the slab's nearest atoms follow.", "cell_ang": [[10.363, 0.0, 0.0], [-0.074, 10.699, 0.0], [0.0, 0.0, 22.0]], "atoms": ["C1 0.00 0.00 0.00", "Al2 -1.59 0.52 -1.11", "O3 0.83 -0.73 -1.01", "Al4 0.06 -0.77 -3.05", "H -0.23 -0.71 0.80", "H 0.64 0.78 0.42", "H 1.20 -1.53 -0.62", "O 0.57 -2.45 -3.32", "O -2.12 2.17 -1.50", "O -0.14 0.99 -2.62", "O -1.54 -1.02 -2.12", "O -0.98 -0.63 -4.65", "O -3.10 -0.42 -0.37", "O 1.94 -0.52 -3.60", "H 0.78 1.32 -2.26", "H -3.96 -0.05 -0.18", "Al -2.68 -1.99 -1.26", "Al -1.15 2.40 -3.11", "Al 2.23 -2.24 -4.21", "Al -0.61 -3.51 -3.98", "H -2.10 -3.01 0.79", "O -3.10 1.21 -3.70", "O 2.22 1.81 -2.09", "Al -0.18 -1.36 -6.14", "O -2.09 -3.21 -0.15", "H 3.57 -2.56 -1.03", "Al -2.70 -0.13 -4.78", "Al 3.09 0.65 -3.04", "O 3.56 -2.65 -2.00", "O 1.61 -2.01 -5.92"]}, "run_times": ["the ground state of a slab in VASP, in PBEsol and then r²SCAN and then HSE06, with its answer to a field (114 atoms): 606 s on 16 vCPUs (Intel Xeon).", "a core hole of a slab in VASP, in PBEsol and then r²SCAN and then HSE06, 4 runs (114 atoms): 345 to 538 s each on 16 vCPUs (AMD EPYC, Intel Xeon)."]}